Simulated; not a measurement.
{"formula": "CaLaMo2O8", "space_group": "I-4", "property": "electric field gradients and quadrupole couplings", "method": {"name": "r²SCAN+U (U = 2.7 eV on Mo)", "program": "dft", "known_error": "In our tests on 74 crystals, none a known magnet or with a U, 83 quadrupole couplings lay typically 10% from the measured ones, but small ones can be far off, and in four salts with nearly degenerate d orbitals Fe's Mössbauer splittings were mostly 1.6 to 3 times too large."}, "notes": ["The gradients are for atoms at rest. Vzz is the tensor's principal value of largest size. A coupling is the size of eQVzz/h, for the isotope's tabulated quadrupole moment Q (Stone, IAEA, INDC(NDS)-0833, 2021). A site's number counts its element's sites in the structure's order.", "The gradients are those of the magnetic state, whose order, uneven filling of the orbitals or slight distortion can give a site a gradient or an asymmetry that the structure's symmetry forbids. Where it makes a site's atoms differ, the largest is given. An NQR line leaves out the hyperfine field of that order, which would split it.", "The remaining notes are on the crystal's structure and ground state.", "The gap in r²SCAN+U may be too narrow, but a U on Mo or W can also open a gap in a crystal that is really a metal.", "r²SCAN+U can choose the wrong magnetic order, or give one to a crystal that really has none.", "A U can give moments to a compound with one d electron that really has none, as it does the metal SrVO₃, and VO₂, whose ions really pair."], "caution": "Some of these results are doubtful; see the notes after them.", "values": {"sites": {"Ca": {"Vzz_1e21_V_per_m2": -1.64, "asymmetry": 0.0, "isotope": "43Ca", "quadrupole_coupling_size_MHz": 1.61, "highest_NQR_line_MHz": 0.346}, "La": {"Vzz_1e21_V_per_m2": 3.78, "asymmetry": 0.0, "Vzz_axis": "along c", "isotope": "139La", "quadrupole_coupling_size_MHz": 18.8, "highest_NQR_line_MHz": 4.04}, "Mo1": {"Vzz_1e21_V_per_m2": 8.44, "asymmetry": 0.0, "isotope": "95Mo", "quadrupole_coupling_size_MHz": 4.49, "highest_NQR_line_MHz": 1.35}, "Mo2": {"Vzz_1e21_V_per_m2": -5.78, "asymmetry": 0.0, "isotope": "95Mo", "quadrupole_coupling_size_MHz": 3.07, "highest_NQR_line_MHz": 0.922}, "O1": {"Vzz_1e21_V_per_m2": 2.84, "asymmetry": 0.35, "isotope": "17O", "quadrupole_coupling_size_MHz": 1.76, "highest_NQR_line_MHz": 0.515}, "O2": {"Vzz_1e21_V_per_m2": 4.01, "asymmetry": 0.98, "isotope": "17O", "quadrupole_coupling_size_MHz": 2.48, "highest_NQR_line_MHz": 0.659}}}, "structure": {"cell": {"a": 5.324, "c": 11.545}, "sites": [["Ca", "2a", 0, 0, 0], ["La", "2c", 0, 0.5, 0.25], ["Mo", "2b", 0, 0, 0.5], ["Mo", "2d", 0, 0.5, 0.75], ["O", "8g", 0.159, 0.2338, 0.4182], ["O", "8g", 0.1558, 0.7547, 0.8316]], "relaxed_in": "r²SCAN+U (U = 2.7 eV on Mo)", "starting_structure": "a calculated one from the Alexandria database"}, "ground_state": {"method": "r²SCAN+U", "program": "dft", "energy_above_hull_meV_per_atom": 30, "magnetic_order": "antiferromagnetic"}, "notes_on_the_results": {"notes": ["Where the asymmetry is near 1, Vzz's sign and axis say little.", "The remaining notes are on the crystal's structure and ground state.", "The electrons with a U may settle in several states, and this is the lowest that a search found in this cell."]}, "run_times": {"this_property": ["r²SCAN+U single point with electric field gradients (24 atoms, 128 k-points, spin-polarised): 1.8 min on 16 vCPUs (AMD EPYC)."]}}